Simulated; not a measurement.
{"formula": "HfNiSi", "space_group": "Pnma", "property": "a calculation that gave no result", "of": {"calculation": "a search for hops in a learned potential", "settings": {"ion": "Hf", "by": "vacancy"}}, "method": {"name": "a search for hops in a learned potential, for the crystal as relaxed in r²SCAN", "program": "UPET 0.3.1, and the DFT code"}, "caution": "The crystal's structure or ground state is in some doubt; see the notes after the results.", "structure": {"cell": {"a": 6.393, "b": 3.771, "c": 7.18}, "sites": [["Hf", "4c", 0.0166, 0.25, 0.1856], ["Ni", "4c", 0.1399, 0.25, 0.5616], ["Si", "4c", 0.2725, 0.25, 0.8859]], "relaxed_in": "r²SCAN", "starting_structure": "a calculated one from the Materials Project"}, "ground_state": {"method": "r²SCAN", "program": "dft", "energy_above_hull_meV_per_atom": 0, "magnetic_order": "none"}, "notes_on_the_results": {"notes": ["No barrier is given for Hf by vacancies, since the lowest path that was found between Hf's own sites needs a hop of 3.27 Å, while Si's lie 2.69 Å from them, so that a cycle of jumps through those, which isn't tried, may be lower. So DFT had no sound path to calculate. The search ran in the learned potential PET-MAD, in a supercell of 48 atoms that repeats every 9.6 Å, with the crystal's lattice held. The vacancy and its saddles were then relaxed again in a cell of 288 atoms (16.5 Å), whose energies are given. Energies are counted from the vacancy's lowest form. The lowest hops are one of 3.27 Å, with its saddle at 2.68 eV; one of 3.33 Å in the ac plane, at 3.26 eV. Of 3 candidate hops, 2 were followed to a saddle. As the potential relaxes them, without DFT, the hops that it followed to a saddle cross the crystal along b at 2.68 eV, which fails a check and may be far off. That figure doesn't count as a value. Every barrier, place, length and energy here, but the perfect crystal's, comes from structures that the learned potential relaxed and DFT didn't. Within one search, any second potential only recalculates the energies, with no atom moved, and its figures aren't given here.", "The remaining notes are on the crystal's structure and ground state.", "Learned potentials relaxed some other structures of this formula and put them higher, and DFT didn't calculate them, so one may still be lower."]}, "run_times": {"this_calculation": ["The learned potential PET-MAD, relaxations and nudged elastic bands for a vacancy's hops, then single points of the smaller cell in PET-OMat (47 atoms, at least 2 paths, minima and saddles relaxed again with 287 atoms): 1.9 min on 16 vCPUs (AMD EPYC)."]}}